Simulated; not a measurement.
{"formula": "C6H14ClNO6", "space_group": "P2_1", "property": "band gap under pressure", "method": {"name": "r²SCAN+rVV10, from cells of slightly less and more volume with the shape and atoms relaxed, at 0 K", "program": "dft", "known_error": "In our tests of r²SCAN on nine mostly stiff crystals without moments, the gap's dE/d ln V was on average 1.0 eV from the measured one and its dE/dP 7 meV per GPa, though a soft crystal's error per GPa can be many times that."}, "notes": ["Its molecules, chains or layers are only weakly bound to one another, so the modulus, and any slope per GPa, is rough.", "The remaining notes are on the crystal's structure and ground state.", "In a crystal of molecules, the gap in r²SCAN+rVV10 was typically 35 to 45% narrower than by G₀W₀ in our tests."], "caution": "Some of these results are doubtful; see the notes after them.", "values": {"gap_slope_with_pressure_meV_per_GPa": -45.3, "gap_slope_with_log_volume_eV": 0.65, "least_direct_gap_slope_with_log_volume_eV": 0.55, "hydrostatic_bulk_modulus_GPa": 14.3}, "structure": {"cell": {"a": 5.304, "b": 8.784, "c": 10.415, "beta": 90.73}, "sites": [["C", "2a", -0.0274, 0.0334, 0.0555], ["C", "2a", -0.0006, 0.998, 0.819], ["C", "2a", 0.1528, 0.9651, 0.6986], ["C", "2a", 0.1509, 1, 0.9452], ["C", "2a", 0.211, 0.7975, 0.6841], ["C", "2a", 0.358, 0.1201, 0.9423], ["H", "2a", 0.0846, 0.611, 0.194], ["H", "2a", 0.0996, 0.6497, 0.9533], ["H", "2a", 0.0315, 0.6269, 0.4147], ["H", "2a", 0.1094, -0.0065, 0.5013], ["H", "2a", 0.0694, 1.0227, 0.148], ["H", "2a", 0.1561, 0.4161, 0.1758], ["H", "2a", 0.1611, 0.4558, 0.4282], ["H", "2a", 0.1897, 0.4572, 0.9448], ["H", "2a", 0.2375, 0.8881, 0.9612], ["H", "2a", 0.3268, 0.0307, 0.6987], ["H", "2a", 0.2789, 0.2301, 0.9136], ["H", "2a", 0.4439, 0.1333, 0.0372], ["H", "2a", 0.445, 0.6468, 0.7396], ["H", "2a", 0.5081, 0.0925, 0.8758], ["O", "2a", 0.0756, 0.711, 0.624], ["O", "2a", 0.188, 0.3207, 0.6477], ["O", "2a", 0.3959, 0.7222, 0.3526], ["O", "2a", 0.4191, 0.7583, 0.7468], ["O", "2a", 0.4992, 0.9391, 0.4778], ["O", "2a", 0.5215, 0.4566, 0.7491], ["N", "2a", 0.007, 0.0127, 0.5824], ["Cl", "2a", 0.4528, 0.3584, 0.642]], "relaxed_in": "r²SCAN+rVV10", "starting_structure": "a measured one from the Crystallography Open Database"}, "ground_state": {"method": "r²SCAN+rVV10", "program": "dft", "energy_above_hull_meV_per_atom": 428, "band_gap_eV": 5.83, "magnetic_order": "none"}, "notes_on_the_results": {"notes": ["With 2% less and more volume (steps of 0.02 in ln V), and the shape and atoms relaxed, the pressure changes by +0.31 and −0.26 GPa, which is a bulk modulus of 14.3 GPa. Each 1% of volume changes a by 0.42%, b by 0.23% and c by 0.36%, and the angles too.", "The r²SCAN+rVV10 gap changes by −14 meV when squeezed and by +12 meV when stretched, so dE/d ln V is 0.65 eV and dE/dP is −45.3 meV per GPa.", "The least direct gap changes by −12 meV when squeezed and by +10 meV when stretched, so its dE/d ln V is 0.55 eV and its dE/dP is −38.3 meV per GPa.", "A slope of under 1 eV in the volume is within the method's error, so even its sign is unsure.", "The remaining notes are on the crystal's structure and ground state.", "The crystal's relaxation moved far from the starting structure.", "Its volume ends 8% smaller than in the measured structure from which it began. The calculation leaves out thermal and zero-point expansion."]}, "run_times": {"this_property": ["r²SCAN+rVV10 relaxation in a fixed cell, 9 runs (56 atoms, 90 k-points): from 36 s (1 step) to 2.8 min (9 steps) on 16 vCPUs (Intel Xeon), summing to 17 min.", "r²SCAN+rVV10 single point with band energies, 3 runs (56 atoms, 24 k-points, bands at 57 k-points): 18 to 35 s each on 16 vCPUs (Intel Xeon), summing to 87 s.", "Together these used 4.9 vCPU-hours."]}}